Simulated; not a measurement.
{"formula": "Zn2AlAsO6", "space_group": "C2/c", "property": "spin–orbit splittings at the band edges", "method": {"name": "r²SCAN with spin–orbit coupling", "program": "dft", "known_error": "In our tests on 11 semiconductors with no atom heavier than tellurium, r²SCAN's split-off energies were typically 5% under the measured ones (in Carrier and Wei, arXiv:cond-mat/0403409), while its gaps are usually too narrow, and its spin splittings have had only one test against measurement (Sakano et al., arXiv:1205.3005)."}, "notes": ["The bands, and so the gap, were made self-consistent with spin–orbit coupling, with no atom moved.", "The crystal has an inversion, which with time reversal keeps every level twofold, so no band's spins are split.", "Coordinates of k are in the reciprocal axes of the conventional cell.", "The remaining notes are on the crystal's structure and ground state.", "The gap in r²SCAN is typically 20 to 30% too narrow, by our tests."], "structure": {"cell": {"a": 9.525, "b": 8.597, "c": 4.989, "beta": 97.34}, "sites": [["Zn", "8f", 0.1886, 0.0986, 0.2906], ["Al", "4e", 0, 0.4146, 0.25], ["As", "4e", 0, 0.7623, 0.25], ["O", "8f", 0.1003, 0.2667, 0.0804], ["O", "8f", 0.1033, 0.4153, 0.6149], ["O", "8f", 0.1238, 0.105, 0.6459]], "relaxed_in": "r²SCAN", "starting_structure": "a calculated one from the Alexandria database"}, "values": {"r²SCAN_gap_without_the_coupling_eV": 3.08, "r²SCAN_gap_with_the_coupling_eV": 3.07, "valence_top_at": "near k = (0.17, 0.33, −0.33)", "conduction_bottom_at": "Γ", "valence_spin_splitting_meV": 0, "valence_spin_splitting_coefficient_α_eV_Å": 0, "conduction_spin_splitting_meV": 0, "conduction_spin_splitting_coefficient_α_eV_Å": 0}, "ground_state": {"method": "r²SCAN", "program": "dft", "energy_above_hull_meV_per_atom": 41, "magnetic_order": "none"}, "notes_on_the_results": {"notes": ["Without the coupling, neither edge is a threefold level that lies clear of the other bands, so no split-off energy is given."]}, "run_times": {"this_property": ["r²SCAN+SOC single point with band energies (20 atoms, 48 k-points, with a search for the band edges over many further k-points): 18 s on 16 vCPUs (AMD EPYC)."]}}